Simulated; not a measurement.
{"property": "core-level binding energies and their shifts (XPS)", "surface": "hydroxylated α-Al₂O₃(0001), with 15.3 bridging OH per nm²", "species": "TaBr5 (tantalum pentabromide), after a reaction on the surface. It has become Br5HOTa (with OH from the slab, with no bond to the surface). Within the slab 2 Al–O bonds opened.", "structure_from": "r²SCAN+rVV10 in our DFT code relaxed it, after a search with a learned potential. That search was for the whole adsorbate and met this product on the way, so other products may lie lower, and the barrier to it wasn't calculated. In that functional it lies at -1.33 eV from the clean slab and the free adsorbate.", "series": ["Core levels of the products of the adsorption of compounds of Ta on hydroxylated α-Al₂O₃(0001), with 15.3 bridging OH per nm², changing the ligands", "Core levels of the products of the adsorption of TaBr5 on the metals, nitrides and oxides that meet in selective deposition, changing the surface"], "slab": "The slab was cut from the bulk crystal, with 4 Al–O₃–Al layers, of which the lowest is held. Each outer Al was replaced by three H. Its back is bare and relaxed. Here its cell has 49 Al, 84 O, 21 H, Ta and 5 Br in all, on 1.37 nm², which makes 0.73 of the added species per nm².", "definition": "A binding energy is the energy that takes one electron out of that atom's core shell, with the other electrons relaxed and the nuclei held, as in the main line of an X-ray photoelectron spectrum (XPS). It counts from the clean face's vacuum level, with the substrate's own lines held where they are on the clean face, as spectra are aligned in practice. A measured spectrum counts from the sample's Fermi level, and so lies several eV lower, so it's the distances between the lines here, the substrate's included, that compare with one. A shift is this line less the other, so that a positive one is a higher binding energy. Its initial-state part is the change in the depth of the shell's Kohn–Sham level without a hole, and its final-state part is the rest, which is negative where the hole is better screened. Satellites, multiplets and vibrations are left out.", "method": "Plane-wave PAW DFT in VASP 6.6.1, in r²SCAN, HSE06 and PBEsol, all on that one structure, with a cutoff of 450 eV, real-space projectors, Gaussian smearing of 0.05 eV, the Γ point, and the Coulomb kernel cut off across the vacuum. The PAW files are Al_GW, O, H, Ta_pv and Br_GW. Each energy is the difference of two self-consistent total energies, with and without the hole (ΔSCF). The hole is spherical and has no spin, and the rest of the core is frozen. The runs have no spin. The electron leaves the slab. Our own classical correction turns the thin slab, with a hole in every cell, into a thick solid with one hole. It treats the hole as a charge in a layered dielectric (after Komsa and Pasquarello, Phys. Rev. Lett. 110, 095505, 2013), whose permittivity is the slab's own answer to a field in r²SCAN. With a hole the bands' fillings are held, with few or no empty bands, so VASP's warnings of too few bands and of their order are expected. The energy is minimised until a step gains under 3 meV, or for at most 16 steps (twice, if those still gain over 30), in PBEsol from the ground state's orbitals, and then in each other functional from the last one's. That aims at the state which grows out of the ground state, though where the hole pulls an empty level down, electrons can drift into it. Charges are Bader's, from critic2, and count the hole's own. They're only a rough guide to a shift, since a hole makes its atom's basin swell, and the border between two atoms of one element moves easily. So a species' gain of Bader electrons overstates what the hole draws from the slab, most of all where its atom is bonded to the surface. A bond here is a distance within about 0.4 Å of the sum of two covalent radii.", "scale": "The calculation gives only differences, so each functional is made to match one measured line of each element, which no shift depends on: Ta 4f7/2 at 21.6 eV from the Fermi level in tantalum (as given by the X-Ray Data Booklet), with HSE06 made to match r²SCAN on TaCl5 gas instead; Br 3d5/2 at 77.36 eV in HBr gas (as given by Beach, 1985); O 1s at 539.9 eV in H2O gas (as given by Ozaki et al., 2016); Al 2p3/2 at 72.7 eV from the Fermi level in aluminium (as given by Preobrajenski et al., 2021), with HSE06 made to match r²SCAN on AlCl3 gas instead. ", "known_errors": "Our lab check was on OH, water and small molecules on oxides, half of them on TiO₂. r²SCAN missed 14 measured shifts between two lines of one element in one sample by 0.30 eV on average, or 11% of their mean size (HSE06 by 0.31 eV and PBEsol by 0.29 eV), and by 1.1 at most, and had the right sign in 14 of the 14 of 0.2 eV or more. It missed 4 distances between lines of unlike elements by 0.34 eV on average, or 0.16% (HSE06 by 0.26 eV and PBEsol by 0.53 eV), and by 0.5 at most. That met our own marks. It had no case like this one, with such a species on this sort of substrate, so these values' errors may be larger. A transition metal's own line in a compound is less sure: r²SCAN missed 6 measured shifts of Ti, Cr, Fe and Co between gases by 0.45 eV on average, or 18% (HSE06 by 0.30 eV). The scale of Ta and Al is set in a metallic crystal, and carries over to other materials less well. On such scales r²SCAN's binding energies of gases were off from measurements by -0.1 to +0.1 eV for Sn, -1.2 to -0.3 eV for Ti, -1.1 to -0.3 eV for Cr, +0.3 to +0.4 eV for Fe and +0.2 to +0.9 eV for Co (at most 0.3%), and no other element was tested. A distance between such a line and another element's has that error too, and shifts between like compounds should be surer. On the molecules by which we chose the PAW files, r²SCAN's shifts differed on average from those of all-electron PySCF, whose whole core relaxes, by 0.19 eV for Ta (6%; 3 molecules; 0.07 eV in the final-state part alone), 0.08 eV for Br (3%; 4 molecules; 0.01 eV in the final-state part alone), 0.03 eV for O (2%; 8 molecules; 0.05 eV in the final-state part alone) and 0.15 eV for Al (6%; 6 molecules; 0.09 eV in the final-state part alone). In tests on a few insulators and semiconductors, a line moved by 0.03 eV on average and 0.16 at most with the holes twice as far apart, at the same coverage (21 holes, in PBEsol); by 0.03 eV on average and 0.10 at most with a thicker slab (9 holes, in PBEsol); by 0.01 eV on average and 0.08 at most with a finer k-mesh (15 holes, in PBEsol); by 0.03 eV on average and 0.13 at most with a cutoff of 600 eV and exact projectors (9 holes, in r²SCAN). Between our thin slabs of one compound, the distance of the substrate's own lines from each other varies by up to about 0.4 eV (0.7 in SrTiO₃). No shift of a surface species from a free molecule was checked against measurements, and such a one also has the error of the face's vacuum level. The lines are for this coverage, and include the field of the species in the other cells. In three PBEsol tests outside metals, a quarter of the coverage moved a line by 0.14 to 0.37 eV, or 14 to 27% of the species' change to the vacuum level. A line also depends on its structure: bonds 0.02 Å shorter moved one molecule's Hf 4f by 0.22 eV.", "substrate": {"about": "Its own lines are of a hole on one atom near the clean slab's middle, which is only 4 Å under its outermost atoms, moved by their initial-state shifts to the mean of that element's atoms there.", "binding_energy_eV": {"Al 2p3/2": {"r²SCAN": 77.52, "HSE06": 77.42, "PBEsol": 77.28}, "O 1s": {"r²SCAN": 534.24, "HSE06": 534.16, "PBEsol": 534.34}}, "standard_deviation_of_those_atoms'_levels_in_r²SCAN_eV": {"Al": 0.13, "O": 0.04}, "electronic_permittivity_in_the_slab's_middle_in_r²SCAN": 3.2, "change_of_the_vacuum_level_from_the_clean_face's_in_r²SCAN_eV": 1.91}, "lines": [{"line": "Ta 4f7/2", "atom": "Ta1", "which_is": "Ta in Br5Ta, bonded to 5 Br, and to O of the surface", "atoms_like_it_with_itself": 1, "bond_lengths_ang": {"Br": [2.49, 2.53, 2.54, 2.55, 2.56], "surface O": [1.95]}, "height_over_the_clean_face's_outermost_heavy_atom_ang": 3.0, "doubt": "Its energy was slow to settle, probably as electrons drifted into a level that the hole pulls down. So every functional's value may include some or all of that transfer, and a measured line may be split, or lie higher. ", "binding_energy_eV": {"r²SCAN": 30.62, "HSE06": 30.67, "PBEsol": 30.02}, "shifts": [{"from": "free TaBr5's Ta bonded to 5 Br", "eV": {"r²SCAN": -2.54, "HSE06": -2.47, "PBEsol": -2.58}, "initial-state_part_in_r²SCAN_eV": -1.66, "final-state_part_in_r²SCAN_eV": -0.88}], "in_r²SCAN": {"bader_charge_without_and_with_the_hole_e": [2.42, 2.06], "species'_gain_of_bader_electrons_with_the_hole": 0.31, "correction_for_the_hole's_images_already_included_eV": 2.61}}, {"line": "Br 3d5/2", "atom": "Br2", "which_is": "Br in Br5Ta, bonded to Ta", "atoms_like_it_with_itself": 5, "bond_lengths_ang": {"Ta": [2.55]}, "hydrogen_bonds": ["accepted from O, 2.53 Å from the H", "accepted from O, 2.42 Å from the H"], "height_over_the_clean_face's_outermost_heavy_atom_ang": 3.0, "binding_energy_eV": {"r²SCAN": 73.03, "HSE06": 73.03, "PBEsol": 73.06}, "shifts": [{"from": "free TaBr5's Br bonded to Ta (the mean of 5 such atoms, at 75.93 eV in r²SCAN, which lie from 75.55 to 76.17)", "eV": {"r²SCAN": -2.9, "HSE06": -2.93, "PBEsol": -2.86}, "initial-state_part_in_r²SCAN_eV": -2.16, "final-state_part_in_r²SCAN_eV": -0.74}], "in_r²SCAN": {"bader_charge_without_and_with_the_hole_e": [-0.54, 0.08], "species'_gain_of_bader_electrons_with_the_hole": 0.13, "range_of_the_like_atoms'_initial-state_shifts_from_this_one_eV": [-0.37, 0.13], "correction_for_the_hole's_images_already_included_eV": 2.61}}, {"line": "O 1s", "atom": "O3", "which_is": "surface O bonded to H, and to Ta of the species", "atoms_like_it_with_itself": 1, "bond_lengths_ang": {"H": [1.0], "species Ta": [1.95]}, "hydrogen_bonds": ["donated to O, 1.75 Å from the H"], "height_over_the_clean_face's_outermost_heavy_atom_ang": 1.1, "binding_energy_eV": {"r²SCAN": 535.35, "HSE06": 535.29, "PBEsol": 535.33}, "shifts": [{"from": "the substrate's own line", "eV": {"r²SCAN": 1.11, "HSE06": 1.13, "PBEsol": 0.99}, "initial-state_part_in_r²SCAN_eV": 1.67, "final-state_part_in_r²SCAN_eV": -0.56}], "in_r²SCAN": {"bader_charge_without_and_with_the_hole_e": [-1.27, -0.82], "correction_for_the_hole's_images_already_included_eV": 2.54}}, {"line": "Al 2p3/2", "atom": "Al4", "which_is": "surface Al bonded to 5 O", "atoms_like_it_with_itself": 2, "bond_lengths_ang": {"O": [1.78, 1.84, 1.85, 1.85, 1.91]}, "height_over_the_clean_face's_outermost_heavy_atom_ang": -1.4, "binding_energy_eV": {"r²SCAN": 77.94, "HSE06": 77.87, "PBEsol": 77.7}, "shifts": [{"from": "the substrate's own line", "eV": {"r²SCAN": 0.42, "HSE06": 0.45, "PBEsol": 0.42}, "initial-state_part_in_r²SCAN_eV": 0.3, "final-state_part_in_r²SCAN_eV": 0.12}], "in_r²SCAN": {"bader_charge_without_and_with_the_hole_e": [2.5, 2.96], "range_of_the_like_atoms'_initial-state_shifts_from_this_one_eV": [0.0, 0.07], "correction_for_the_hole's_images_already_included_eV": 2.29}}], "agreement_of_the_functionals": {"shifts_whose_sign_they_agree_on": 4, "shifts_whose_sign_they_disagree_on": 0, "their_mean_span": "0.09 eV, or 5% of the shifts' mean size"}, "clean_face's_top_atoms'_binding_energies_in_r²SCAN_eV": ["O bonded to H and 2 Al, 0.0 Å deep: 535.89", "Al bonded to 6 O, 0.9 Å deep: 77.47", "Al bonded to 6 O, 1.2 Å deep: 77.80", "O bonded to 4 Al, 2.2 Å deep: 534.48"], "structure": {"about": "In Å, with z along the outward normal. The atoms with lines are numbered, and the rest of the species and the slab's nearest atoms follow.", "cell_ang": [[12.576, 0.0, 0.0], [-6.288, 10.891, 0.0], [0.0, 0.0, 23.0]], "atoms": ["Ta1 0.00 0.00 0.00", "Br2 2.38 -0.92 0.02", "O3 0.08 0.05 -1.95", "Al4 -1.86 0.66 -4.41", "Br 0.02 0.06 2.49", "Br -0.89 -2.37 0.08", "Br 0.88 2.38 0.06", "Br -2.41 0.85 -0.04", "H 0.87 0.49 -2.38", "O -3.38 1.08 -5.24", "O -1.30 -0.94 -5.13", "O -0.58 1.74 -5.21", "O -1.87 1.98 -3.11", "O -2.86 -0.33 -3.14", "H -0.90 -2.71 -2.16", "H 0.87 2.79 -2.19", "H -2.75 -0.07 -2.22", "H -1.83 1.80 -2.16", "H 1.77 -1.80 -2.15", "H 2.88 0.25 -2.16", "Al 0.09 -1.55 -3.97", "O 2.50 0.54 -3.00", "Al -4.47 0.10 -3.92", "O 1.59 -1.92 -3.09", "Al -0.82 3.20 -3.92", "O 0.72 2.75 -3.14", "O -1.09 -2.54 -3.09", "O -2.23 3.67 -5.18", "Al -3.56 2.72 -6.06", "H -4.14 2.29 -3.00", "O -4.16 -1.33 -5.19", "Al -2.65 -1.98 -6.03"]}, "run_times": ["the ground state of a slab in VASP, in PBEsol and then r²SCAN and then HSE06, with its answer to a field (160 atoms): 1,793 s on 16 vCPUs (AMD EPYC).", "a core hole of a slab in VASP, in PBEsol and then r²SCAN and then HSE06, 4 runs (160 atoms): 1,187 to 1,496 s each on 16 vCPUs (AMD EPYC, Intel Xeon)."]}